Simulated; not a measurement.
{"formula": "CaGa2O4", "space_group": "Pnma", "property": "refractive index and optical absorption", "method": {"name": "r²SCAN by independent particles, moved to HSE06's gap, without excitons, local fields, phonons or spin–orbit coupling", "program": "dft", "known_error": "In our tests on 54 crystals with direct gaps over 1.2 eV, it missed the refractive index measured below the gap by 3% on average, while Abbe numbers were about a quarter too high, and absorption near the edge was often only half the measured."}, "notes": ["The remaining notes are on the crystal's structure and ground state.", "A real form can lie above another if it is made at high pressure or temperature. DFT can also misrank two forms, as r²SCAN puts rutile above anatase, and hcp Co above bcc.", "The gap in r²SCAN is typically 20 to 30% too narrow, by our tests."], "values": {"refractive_index_at_long_wavelengths": 1.92, "electronic_permittivity": 3.68, "refractive_index_at_589_nm": 1.94, "refractive_index_at_589_nm_by_polarisation": {"along a": 1.93, "along b": 1.96, "along c": 1.94}, "birefringence_at_long_wavelengths": 0.027, "birefringence_at_589_nm": 0.027, "abbe_number": 50, "onset_of_direct_absorption_at_1_per_μm_eV": 5.25, "onset_above_band_gap_eV": 0.17, "onset_of_direct_absorption_at_10_per_μm_eV": 6.03, "direct_absorption_at_589_nm_per_μm": 0, "efficiency_of_an_ideal_solar_cell_0.5_μm_thick_by_direct_absorption_percent": 0.0}, "measured": ["Measured on Ca(GaO2)2 (phase not stated): refractive index 1.778 (at 589 nm, greatest principal value).", "Measured on Ca(GaO2)2 (phase not stated): refractive index 1.751 (at 589 nm, least principal value)."], "structure": {"cell": {"a": 9.114, "b": 2.984, "c": 10.565}, "sites": [["Ca", "4c", 0.2426, 0.25, 0.1547], ["Ga", "4c", 0.0644, 0.25, 0.3884], ["Ga", "4c", 0.0822, 0.25, 0.8959], ["O", "4c", 0.0817, 0.25, 0.5722], ["O", "4c", 0.2959, 0.25, 0.8393], ["O", "4c", 0.3824, 0.25, 0.5222], ["O", "4c", 0.4733, 0.25, 0.2836]], "relaxed_in": "r²SCAN", "starting_structure": "a calculated one from the Materials Project"}, "ground_state": {"method": "r²SCAN", "program": "dft", "energy_above_hull_meV_per_atom": 8, "magnetic_order": "none"}, "notes_on_the_results": {"notes": ["Every transition is moved up by 1.04 eV, which makes the least direct gap 5.18 eV, as in HSE06. The band gap in HSE06 is 5.08 eV, and without phonons nothing is absorbed between the two.", "The transition across r²SCAN's least direct gap, at Γ, is allowed: its Kane energy 2|p|²/m is 2.7 eV, as a mean over polarisations (7.9 along a, 0.00 along b and 0.27 along c). That is summed over the 2 transitions within about 0.03 eV of the lowest.", "Some polarisation reaches 1 per μm at 5.19 eV, and at 5.52 eV all of them do, a spread of 0.33 eV. By axis, it is first reached at 5.19 eV along a, 5.52 eV along b and 5.41 eV along c.", "Up to 12 eV, the mean ε₂, smoothed, has peaks of 5.2 at 9.6 eV and 5.1 at 11.0 eV.", "The onsets share the error of HSE06's gap. In our tests on crystals other than halides to which it gave 4 to 6 eV, HSE06 missed 14 measured band gaps by 0.4 eV on average, nearly always too narrow, and 28 edges of absorption by as much, either way.", "The remaining notes are on the crystal's structure and ground state.", "The crystal lies 8 meV per atom above another structure of this formula, a measured one (COD 2002270) in space group Pna2_1."]}, "run_times": {"this_property": ["HSE06 single point with band energies (28 atoms, 24 k-points, bands at 2 k-points): 68 s on 16 vCPUs (AMD EPYC).", "r²SCAN single point with independent-particle optics, 2 runs (28 atoms, 56 k-points): 34 s (1 k-point for the optics, 64 empty bands) and 12 min (90 empty bands) on 4 vCPUs (AMD EPYC).", "Together these used 67 vCPU-minutes."]}}